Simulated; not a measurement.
{"formula": "AlVF6", "space_group": "R-3", "property": "magnetic ground state among collinear orders", "method": {"name": "r²SCAN+U (U = 1 eV on V)", "program": "dft", "known_error": "On oxides and halides with a U in our tests, it told rightly whether a magnet has a net moment or is an antiferromagnet in 158 of 184, missed measured ordered moments by 0.3 μB on average, and gave an order to 10 of 11 that really have none. Its competing phases and elements may have used one too. Put on one zero, their energies agreed within 0.13 meV per atom in nine of ten, but about one magnetic run in fifty ended in another state."}, "notes": ["The moments are spins alone, and a site's is that within a sphere whose radius is about 0.4 of its atom's shortest bond.", "In our tests on five chlorides and bromides, the gap in r²SCAN with a U was up to 1.5 eV too narrow. We have tested no fluoride, whose gap may be several eV too narrow."], "caution": "Some of these results are doubtful; see the notes after them.", "values": {"magnetic_order": "ferromagnetic", "kind_of_order_is_decided_in_this_method": false, "net_moment_μB_per_formula_unit": 2.0, "magnetisation_T": 0.25, "site_moments_μB": {"V": 1.55}, "list_of_orders": [{"order": "parallel spins", "energy_meV_per_magnetic_atom": 0}, {"order": "spins opposed in 2/3 of the V–V pairs at 4.98 Å and 1/3 at 5.20 Å", "energy_meV_per_magnetic_atom": 0.3}, {"order": "spins opposed in none of the V–V pairs at 4.98 Å and all at 5.20 Å", "energy_meV_per_magnetic_atom": 0.3}, {"order": "spins opposed in 2/3 of the V–V pairs at 4.98 Å and 2/3 at 5.20 Å", "energy_meV_per_magnetic_atom": 0.4}]}, "structure": {"cell": {"a": 4.979, "c": 12.985}, "sites": [["Al", "3a", 0, 0, 0], ["V", "3b", 0, 0, 0.5], ["F", "18f", 0.0134, 0.4019, 0.7468]], "relaxed_in": "r²SCAN+U (U = 1 eV on V)", "starting_structure": "a calculated one from the Alexandria database"}, "ground_state": {"method": "r²SCAN+U", "program": "dft", "energy_above_hull_meV_per_atom": 5}, "notes_on_the_results": {"notes": ["By their coarse meshes of k-points, the list's energies can be several meV off.", "The lowest orders that were compared lie within 1 meV per magnetic atom of each other, so in this method the crystal would order only below about 10 K, if at all, unless other pairs of spins couple more strongly.", "The magnetic order is undecided, since the lowest states are too close to rank with confidence. One of them has opposed spins and no net moment, and the values are for another.", "This is the lowest state found from five collinear starts. The list's distances and energies, per V, are from rougher runs with fewer k-points, on the structure relaxed from parallel spins. With the full k-points, and relaxed only where that promised a gain, the best other state lies 0.3 meV per V higher. The gap depends on the order: in r²SCAN+U and on the same k-points, another state, with opposed spins and no net moment, has a gap that is 0.05 eV wider. The list leaves out the state without moments, which lies at +2273.", "The electrons with a U may settle in several states, and this is the lowest that a search found in this cell."]}}